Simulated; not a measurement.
{"material": "amorphous Ta₀.₇Zr₀.₃O₂.₃₅ on SiGe", "family": "amorphous insulators on silicon, germanium and other cubic channels", "design": {"channel": "SiGe", "host": "Ta", "guest": "Zr", "share": 0.3, "nitrogen": 0}, "what": "one periodic stack of amorphous Ta₀.₇Zr₀.₃O₂.₃₅ and SiGe(001), with two interfaces", "formula": "Ta24Zr10Ge44O96Si44", "method": "A stack is periodic, with two abrupt interfaces on SiGe(001), and has no native oxide, interlayer, hydrogen or fixed charge. The insulator has just enough extra anions to take the electrons of the faces' cut bonds. The channel is an unstrained, ordered cell of eight atoms, and not a random alloy. The insulator was melted and quenched between the faces by the learned potential PET-MAD, with every mass set to 25 u, under restraints that keep the channel whole, its back bonds free of anions, the anions apart and the film unpolarised. Then r²SCAN relaxed it for up to about eight steps at one k-point, with the channel's inner planes held, and lined up the two sides by the potentials at their atoms. The insulator's edges are medians over 6 cells of the glass alone, which PET-MAD quenched and r²SCAN relaxed. They are from PBE0 with 1/ε∞ of exact exchange, in one snapshot of PET-MAD's zero-point and 300 K vibrations. The channel's edges are HSE06's at r²SCAN's lattice, with the valence edge raised as spin–orbit coupling raises r²SCAN's. The code is our DFT code, but for the channel's lattice and spin–orbit shift and the glass's ε∞, which are VASP's.", "check_against_measurements": {"summary": "This method failed its check, against internal photoemission from one group on 12 channels and photoemission from seven groups on silicon. Between channels, a change in the insulator's conduction edge over the channel's valence edge was 0.68 eV off (root mean square), where 0.5 was allowed and predicting no change gives 0.70. A change of insulator was 0.69 eV off for electrons, against 0.64, and 0.87 for holes, against 0.92. Without silica, both were about twice as far off as predicting no change. Against internal photoemission, the conduction edges of insulators other than silica lay 0.5 eV too low on silicon, on average, and 0.5 eV too high on germanium. Barriers for holes were 0.7 eV too high on average, and Al₂O₃'s and HfO₂'s on silicon 0.9 to 2.3 eV too high. Nine of the alloy channels weren't compared, SiGe among them. The channel's gap, which the barrier for electrons subtracts, is unchecked, as are the density, the permittivity and the bonds.", "properties": {}}, "caveats": ["The potential feels no long-range field, and it sets where the ions near the interface end up, and so the interface's dipole. Melting eight pairs again in r²SCAN moved their mean barriers by up to 0.7 eV, and the standard errors leave that out.", "A stack has a gap if r²SCAN gives it over 0.3 eV at its one k-point. The others are averaged in, and the mean is unsound if they are the majority.", "By our own rule, a cell is partly crystallised if its cations' strongest Bragg peak is over half a perfect crystal's. Glassy ones have 0.15 to 0.4 of it, and some lie between.", "The hybrid's gaps of these glasses can miss those of real films by about 2 eV either way. Silica's is 9.9 eV against a measured 8.9 (Afanas'ev and Stesmans, 2000)."], "this_stack": {"electron_barrier_ev": 1.658, "hole_barrier_ev": 3.007, "r2scan_gap_at_one_k_point_ev": 1.069}, "mean_of_all_stacks": {"electron_barrier_ev": 1.213, "hole_barrier_ev": 3.449, "percent_with_a_gap": 100.0}, "partly_crystallised": false, "strongest_bragg_peak_of_the_cations": 0.411, "mean_atom_of_the_channel_faces": {"bonds_to_insulator_anions": 2.062, "bonds_to_insulator_cations": 0.0, "bonds_along_the_face": 0.0, "share_with_under_four_bonds": 0.0}, "largest_force_left_ev_angstrom": 0.468, "quench_ps": 13.8, "structure_from_learned_potential": {"lattice_angstrom": [[11.106, 0.0, 0.0], [0.0, 11.106, 0.0], [0.0, 0.0, 32.175]], "sites_fractional": [["Si", 0.9748, 0.9946, 0.4372], ["Ge", 0.2812, 0.2861, 0.4394], ["Si", 0.9805, 0.4714, 0.4312], ["Ge", 0.2782, 0.7772, 0.4311], ["Si", 0.488, 0.9804, 0.4357], ["Ge", 0.7801, 0.2583, 0.4271], ["Si", 0.4999, 0.4855, 0.4261], ["Ge", 0.7668, 0.782, 0.4332], ["Si", 0.1291, 0.3763, 0.3905], ["Ge", 0.3818, 0.1274, 0.3943], ["Si", 0.1186, 0.8849, 0.3937], ["Ge", 0.3842, 0.627, 0.3876], ["Si", 0.6256, 0.3664, 0.3861], ["Ge", 0.8896, 0.1183, 0.3843], ["Si", 0.6215, 0.8817, 0.3885], ["Ge", 0.8777, 0.6252, 0.392], ["Si", 0.0109, 0.2521, 0.3452], ["Ge", 0.2464, 0.0063, 0.3487], ["Si", 0.0056, 0.7506, 0.3483], ["Ge", 0.2476, 0.5044, 0.346], ["Si", 0.5013, 0.2435, 0.3457], ["Ge", 0.7465, 0.0029, 0.3446], ["Si", 0.5072, 0.752, 0.3451], ["Ge", 0.7481, 0.5032, 0.3462], ["Si", 0.1223, 0.125, 0.302], ["Ge", 0.3778, 0.375, 0.302], ["Si", 0.1223, 0.625, 0.302], ["Ge", 0.3778, 0.875, 0.302], ["Si", 0.6223, 0.125, 0.302], ["Ge", 0.8778, 0.375, 0.302], ["Si", 0.6223, 0.625, 0.302], ["Ge", 0.8778, 0.875, 0.302], ["Si", 0.0027, 0.0, 0.2589], ["Ge", 0.2472, 0.25, 0.2589], ["Si", 0.0027, 0.5, 0.2589], ["Ge", 0.2472, 0.75, 0.2589], ["Si", 0.5027, 0.0, 0.2589], ["Ge", 0.7472, 0.25, 0.2589], ["Si", 0.5027, 0.5, 0.2589], ["Ge", 0.7472, 0.75, 0.2589], ["Si", 0.1223, 0.375, 0.2157], ["Ge", 0.3778, 0.125, 0.2157], ["Si", 0.1223, 0.875, 0.2157], ["Ge", 0.3778, 0.625, 0.2157], ["Si", 0.6223, 0.375, 0.2157], ["Ge", 0.8778, 0.125, 0.2157], ["Si", 0.6223, 0.875, 0.2157], ["Ge", 0.8778, 0.625, 0.2157], ["Si", 0.0027, 0.25, 0.1726], ["Ge", 0.2472, 0.0, 0.1726], ["Si", 0.0027, 0.75, 0.1726], ["Ge", 0.2472, 0.5, 0.1726], ["Si", 0.5027, 0.25, 0.1726], ["Ge", 0.7472, 0.0, 0.1726], ["Si", 0.5027, 0.75, 0.1726], ["Ge", 0.7472, 0.5, 0.1726], ["Si", 0.1223, 0.125, 0.1294], ["Ge", 0.3778, 0.375, 0.1294], ["Si", 0.1223, 0.625, 0.1294], ["Ge", 0.3778, 0.875, 0.1294], ["Si", 0.6223, 0.125, 0.1294], ["Ge", 0.8778, 0.375, 0.1294], ["Si", 0.6223, 0.625, 0.1294], ["Ge", 0.8778, 0.875, 0.1294], ["Si", 0.0023, 0.0017, 0.0873], ["Ge", 0.2466, 0.2461, 0.0856], ["Si", 0.9976, 0.5008, 0.0844], ["Ge", 0.2468, 0.752, 0.0858], ["Si", 0.5013, 0.9991, 0.0844], ["Ge", 0.748, 0.2529, 0.0861], ["Si", 0.5002, 0.5033, 0.0895], ["Ge", 0.7495, 0.7496, 0.0836], ["Si", 0.1116, 0.3651, 0.0435], ["Ge", 0.3787, 0.1255, 0.0404], ["Si", 0.1136, 0.8732, 0.0444], ["Ge", 0.3858, 0.6291, 0.046], ["Si", 0.6033, 0.3702, 0.047], ["Ge", 0.8955, 0.1396, 0.0444], ["Si", 0.6232, 0.8777, 0.0401], ["Ge", 0.8797, 0.6257, 0.0373], ["Si", 0.022, 0.2349, 0.9906], ["Ge", 0.2229, 0.0146, 0.0025], ["Si", 0.9884, 0.7756, 0.9948], ["Ge", 0.2595, 0.4838, 0.011], ["Si", 0.4692, 0.2781, 0.998], ["Ge", 0.739, 0.0423, 0.0071], ["Si", 0.5213, 0.7283, 0.9995], ["Ge", 0.7145, 0.5034, 0.0036], ["O", 0.6129, 0.4877, 0.8771], ["O", 0.2938, 0.7974, 0.6654], ["O", 0.235, 0.5703, 0.6362], ["O", 0.712, 0.4042, 0.7804], ["O", 0.3046, 0.9506, 0.5913], ["O", 0.5404, 0.8771, 0.6237], ["Ta", 0.9803, 0.6467, 0.7438], ["O", 0.6671, 0.4168, 0.5983], ["O", 0.0821, 0.4579, 0.8968], ["O", 0.2004, 0.5377, 0.9643], ["Ta", 0.139, 0.6106, 0.916], ["O", 0.9142, 0.7044, 0.7945], ["O", 0.0733, 0.7683, 0.7153], ["O", 0.5999, 0.5556, 0.4526], ["O", 0.763, 0.9751, 0.8732], ["O", 0.5216, 0.6847, 0.8971], ["O", 0.4021, 0.4031, 0.4525], ["O", 0.8945, 0.8808, 0.9824], ["O", 0.8249, 0.8135, 0.5505], ["Ta", 0.5551, 0.3448, 0.6362], ["O", 0.1641, 0.3369, 0.6736], ["O", 0.6499, 0.9332, 0.7941], ["O", 0.01, 0.0868, 0.4737], ["O", 0.2316, 0.716, 0.4806], ["Zr", 0.1644, 0.0325, 0.9062], ["O", 0.5675, 0.1888, 0.6319], ["O", 0.5292, 0.9534, 0.9105], ["Ta", 0.7028, 0.6181, 0.912], ["O", 0.3827, 0.4033, 0.8973], ["Ta", 0.714, 0.0552, 0.7617], ["O", 0.0072, 0.1211, 0.6716], ["Ta", 0.3812, 0.9213, 0.6368], ["O", 0.5848, 0.0514, 0.7219], ["O", 0.1152, 0.125, 0.9769], ["Zr", 0.5939, 0.0067, 0.8495], ["O", 0.3082, 0.1509, 0.9112], ["O", 0.0825, 0.1987, 0.8848], ["O", 0.0718, 0.1164, 0.7659], ["O", 0.9785, 0.2709, 0.8261], ["O", 0.0392, 0.6858, 0.8725], ["Ta", 0.2808, 0.4065, 0.6308], ["O", 0.2729, 0.8922, 0.8819], ["O", 0.7713, 0.0623, 0.9502], ["O", 0.4245, 0.2492, 0.7468], ["O", 0.4836, 0.529, 0.5213], ["O", 0.4035, 0.3672, 0.6683], ["Zr", 0.0386, 0.227, 0.6182], ["O", 0.7671, 0.1831, 0.4762], ["Ta", 0.8378, 0.9248, 0.9214], ["Ta", 0.6736, 0.8516, 0.5836], ["Ta", 0.1264, 0.1972, 0.8166], ["O", 0.8672, 0.0013, 0.7458], ["O", 0.0479, 0.7017, 0.5489], ["Ta", 0.8216, 0.4084, 0.5729], ["O", 0.8592, 0.5704, 0.9125], ["O", 0.6914, 0.1557, 0.8092], ["O", 0.957, 0.2904, 0.9497], ["O", 0.4146, 0.3941, 0.592], ["Ta", 0.8993, 0.6247, 0.847], ["O", 0.8754, 0.5721, 0.5942], ["Ta", 0.9134, 0.7306, 0.5902], ["Ta", 0.137, 0.6128, 0.512], ["Zr", 0.6336, 0.1415, 0.5199], ["Ta", 0.3107, 0.9227, 0.8194], ["O", 0.618, 0.6275, 0.9785], ["O", 0.7448, 0.7809, 0.9289], ["O", 0.6981, 0.7467, 0.4805], ["Ta", 0.4223, 0.8313, 0.9061], ["O", 0.1778, 0.0402, 0.8365], ["O", 0.5982, 0.724, 0.5564], ["O", 0.2496, 0.2835, 0.4925], ["Ta", 0.9546, 0.1471, 0.7249], ["Zr", 0.6807, 0.3332, 0.835], ["Zr", 0.934, 0.2097, 0.517], ["O", 0.8012, 0.2883, 0.8878], ["Ta", 0.6281, 0.6116, 0.5103], ["O", 0.5054, 0.26, 0.9491], ["O", 0.7848, 0.2029, 0.7298], ["O", 0.356, 0.0589, 0.6737], ["O", 0.6583, 0.1839, 0.9997], ["O", 0.7514, 0.5133, 0.5262], ["O", 0.9938, 0.1353, 0.5687], ["O", 0.5555, 0.0425, 0.4738], ["O", 0.5011, 0.3334, 0.8274], ["O", 0.9981, 0.9504, 0.9075], ["O", 0.6525, 0.3872, 0.6842], ["O", 0.9635, 0.3739, 0.5373], ["Ta", 0.4153, 0.2313, 0.8787], ["O", 0.971, 0.3247, 0.7261], ["O", 0.3865, 0.5388, 0.8183], ["O", 0.0428, 0.5364, 0.4714], ["O", 0.8877, 0.4594, 0.8437], ["O", 0.5957, 0.1943, 0.8841], ["O", 0.2345, 0.509, 0.5392], ["O", 0.2968, 0.644, 0.8951], ["O", 0.0758, 0.5581, 0.693], ["O", 0.8474, 0.5693, 0.7215], ["O", 0.1906, 0.302, 0.5963], ["O", 0.3541, 0.0016, 0.7648], ["O", 0.8783, 0.891, 0.4501], ["O", 0.7426, 0.681, 0.8568], ["Ta", 0.1373, 0.419, 0.7253], ["O", 0.5041, 0.2534, 0.5268], ["Zr", 0.7813, 0.3956, 0.7247], ["O", 0.358, 0.3713, 0.9931], ["O", 0.2515, 0.9462, 0.9547], ["O", 0.1828, 0.3085, 0.7718], ["O", 0.7738, 0.2469, 0.55], ["O", 0.7884, 0.8013, 0.6258], ["Ta", 0.9701, 0.3305, 0.8853], ["Ta", 0.1514, 0.701, 0.666], ["Ta", 0.4384, 0.54, 0.8721], ["O", 0.0475, 0.7668, 0.6287], ["O", 0.2352, 0.7995, 0.7998], ["O", 0.8936, 0.3627, 0.4484], ["O", 0.0628, 0.5252, 0.7704], ["O", 0.4349, 0.7844, 0.9644], ["O", 0.2779, 0.2763, 0.837], ["O", 0.4617, 0.8568, 0.8426], ["Ta", 0.4248, 0.097, 0.7253], ["O", 0.3883, 0.8812, 0.4505], ["O", 0.659, 0.0026, 0.5592], ["O", 0.7098, 0.4285, 0.9542], ["O", 0.0585, 0.72, 0.9548], ["Zr", 0.3803, 0.3828, 0.5265], ["Zr", 0.6864, 0.2451, 0.9388], ["Zr", 0.3561, 0.3772, 0.7866], ["O", 0.9063, 0.3416, 0.621], ["O", 0.2917, 0.476, 0.7372], ["O", 0.4314, 0.0932, 0.8409]]}, "structure_after_r2scan": {"lattice_angstrom": [[11.106, 0.0, 0.0], [0.0, 11.106, 0.0], [0.0, 0.0, 32.175]], "sites_fractional": [["Si", 0.968, 0.9915, 0.434], ["Ge", 0.2716, 0.2807, 0.4355], ["Si", 0.9745, 0.4676, 0.4291], ["Ge", 0.269, 0.7727, 0.4303], ["Si", 0.4818, 0.9729, 0.4324], ["Ge", 0.7723, 0.2572, 0.4236], ["Si", 0.4908, 0.4807, 0.4237], ["Ge", 0.7625, 0.776, 0.4317], ["Si", 0.1236, 0.3735, 0.3888], ["Ge", 0.3777, 0.1246, 0.3931], ["Si", 0.1153, 0.8819, 0.393], ["Ge", 0.3775, 0.6261, 0.3871], ["Si", 0.6199, 0.3653, 0.3844], ["Ge", 0.883, 0.1173, 0.3823], ["Si", 0.6188, 0.8752, 0.3876], ["Ge", 0.8741, 0.6234, 0.3912], ["Si", 0.0069, 0.2497, 0.3438], ["Ge", 0.2441, 0.0027, 0.3477], ["Si", 0.0032, 0.7489, 0.3475], ["Ge", 0.2448, 0.5014, 0.3451], ["Si", 0.4979, 0.2408, 0.3445], ["Ge", 0.7422, 0.9982, 0.3435], ["Si", 0.5032, 0.7489, 0.3443], ["Ge", 0.7461, 0.5009, 0.3453], ["Si", 0.1223, 0.125, 0.302], ["Ge", 0.3778, 0.375, 0.302], ["Si", 0.1223, 0.625, 0.302], ["Ge", 0.3778, 0.875, 0.302], ["Si", 0.6223, 0.125, 0.302], ["Ge", 0.8778, 0.375, 0.302], ["Si", 0.6223, 0.625, 0.302], ["Ge", 0.8778, 0.875, 0.302], ["Si", 0.0027, 0.0, 0.2589], ["Ge", 0.2472, 0.25, 0.2589], ["Si", 0.0027, 0.5, 0.2589], ["Ge", 0.2472, 0.75, 0.2589], ["Si", 0.5027, 0.0, 0.2589], ["Ge", 0.7472, 0.25, 0.2589], ["Si", 0.5027, 0.5, 0.2589], ["Ge", 0.7472, 0.75, 0.2589], ["Si", 0.1223, 0.375, 0.2157], ["Ge", 0.3778, 0.125, 0.2157], ["Si", 0.1223, 0.875, 0.2157], ["Ge", 0.3778, 0.625, 0.2157], ["Si", 0.6223, 0.375, 0.2157], ["Ge", 0.8778, 0.125, 0.2157], ["Si", 0.6223, 0.875, 0.2157], ["Ge", 0.8778, 0.625, 0.2157], ["Si", 0.0027, 0.25, 0.1726], ["Ge", 0.2472, 0.0, 0.1726], ["Si", 0.0027, 0.75, 0.1726], ["Ge", 0.2472, 0.5, 0.1726], ["Si", 0.5027, 0.25, 0.1726], ["Ge", 0.7472, 0.0, 0.1726], ["Si", 0.5027, 0.75, 0.1726], ["Ge", 0.7472, 0.5, 0.1726], ["Si", 0.1223, 0.125, 0.1294], ["Ge", 0.3778, 0.375, 0.1294], ["Si", 0.1223, 0.625, 0.1294], ["Ge", 0.3778, 0.875, 0.1294], ["Si", 0.6223, 0.125, 0.1294], ["Ge", 0.8778, 0.375, 0.1294], ["Si", 0.6223, 0.625, 0.1294], ["Ge", 0.8778, 0.875, 0.1294], ["Si", 0.0046, 0.0018, 0.0869], ["Ge", 0.2501, 0.2424, 0.0861], ["Si", 0.0007, 0.4977, 0.0845], ["Ge", 0.2507, 0.7492, 0.0858], ["Si", 0.5036, 0.9959, 0.085], ["Ge", 0.7493, 0.2537, 0.0861], ["Si", 0.4999, 0.5031, 0.0895], ["Ge", 0.7541, 0.7455, 0.0845], ["Si", 0.1188, 0.3629, 0.0437], ["Ge", 0.3845, 0.1229, 0.0405], ["Si", 0.1226, 0.8747, 0.0445], ["Ge", 0.3877, 0.626, 0.0438], ["Si", 0.6058, 0.3736, 0.0472], ["Ge", 0.8981, 0.1404, 0.0432], ["Si", 0.6269, 0.8704, 0.0415], ["Ge", 0.8852, 0.6241, 0.0371], ["Si", 0.0383, 0.2305, 0.9908], ["Ge", 0.2378, 0.0078, 0.0007], ["Si", 0.9982, 0.7741, 0.9974], ["Ge", 0.2692, 0.4728, 0.0098], ["Si", 0.4827, 0.2693, 0.9985], ["Ge", 0.7352, 0.0392, 0.0107], ["Si", 0.5286, 0.7255, 0.9989], ["Ge", 0.7227, 0.5014, 0.0044], ["O", 0.6195, 0.5128, 0.8815], ["O", 0.2775, 0.7952, 0.6604], ["O", 0.205, 0.5796, 0.6255], ["O", 0.7323, 0.4129, 0.7831], ["O", 0.2748, 0.9833, 0.5959], ["O", 0.5162, 0.8839, 0.619], ["Ta", 1.0, 0.6507, 0.7482], ["O", 0.6431, 0.3862, 0.601], ["O", 0.0801, 0.4712, 0.8944], ["O", 0.208, 0.5203, 0.9618], ["Ta", 0.1491, 0.6147, 0.9186], ["O", 0.9335, 0.6988, 0.7997], ["O", 0.0713, 0.7731, 0.7143], ["O", 0.5899, 0.5469, 0.4517], ["O", 0.7766, 0.0002, 0.8773], ["O", 0.5227, 0.7118, 0.896], ["O", 0.3895, 0.3986, 0.4481], ["O", 0.9058, 0.8752, 0.981], ["O", 0.8066, 0.8031, 0.5499], ["Ta", 0.5578, 0.3613, 0.65], ["O", 0.2144, 0.3496, 0.6776], ["O", 0.6716, 0.9448, 0.798], ["O", 0.0002, 0.0868, 0.4702], ["O", 0.2162, 0.7155, 0.4798], ["Zr", 0.1789, 0.0403, 0.9036], ["O", 0.5241, 0.2026, 0.6626], ["O", 0.5347, 0.9806, 0.9135], ["Ta", 0.6992, 0.657, 0.9109], ["O", 0.3917, 0.4191, 0.8986], ["Ta", 0.7322, 0.063, 0.7642], ["O", 0.0155, 0.1229, 0.6708], ["Ta", 0.3607, 0.9298, 0.637], ["O", 0.6122, 0.0531, 0.7223], ["O", 0.1293, 0.1187, 0.9764], ["Zr", 0.609, 0.0264, 0.8517], ["O", 0.3165, 0.1646, 0.9118], ["O", 0.0948, 0.2008, 0.8815], ["O", 0.0837, 0.1315, 0.7674], ["O", 0.0053, 0.3025, 0.8254], ["O", 0.0423, 0.6982, 0.8781], ["Ta", 0.2659, 0.4205, 0.6254], ["O", 0.2846, 0.9063, 0.8777], ["O", 0.7951, 0.0735, 0.9557], ["O", 0.4571, 0.2733, 0.7434], ["O", 0.4653, 0.5261, 0.5191], ["O", 0.4179, 0.4505, 0.6577], ["Zr", 0.0153, 0.2096, 0.6135], ["O", 0.7569, 0.1802, 0.4724], ["Ta", 0.8535, 0.9409, 0.924], ["Ta", 0.6529, 0.8476, 0.5817], ["Ta", 0.1471, 0.2135, 0.8169], ["O", 0.8841, 0.0108, 0.7461], ["O", 0.0248, 0.685, 0.5494], ["Ta", 0.8027, 0.3946, 0.5726], ["O", 0.8506, 0.5944, 0.9173], ["O", 0.7067, 0.1709, 0.81], ["O", 0.9872, 0.2913, 0.9486], ["O", 0.3763, 0.3608, 0.5859], ["Ta", 0.9063, 0.6292, 0.8535], ["O", 0.8487, 0.5582, 0.5957], ["Ta", 0.8902, 0.7175, 0.59], ["Ta", 0.1231, 0.6091, 0.5112], ["Zr", 0.6232, 0.1341, 0.5158], ["Ta", 0.3383, 0.9492, 0.8151], ["O", 0.626, 0.6266, 0.9755], ["O", 0.7344, 0.8143, 0.9305], ["O", 0.6975, 0.7318, 0.4789], ["Ta", 0.4266, 0.8601, 0.9092], ["O", 0.1986, 0.056, 0.8342], ["O", 0.5756, 0.7254, 0.5524], ["O", 0.2392, 0.2746, 0.4887], ["Ta", 0.9712, 0.1558, 0.7251], ["Zr", 0.701, 0.3451, 0.8389], ["Zr", 0.9199, 0.2082, 0.5117], ["O", 0.8187, 0.2789, 0.8894], ["Ta", 0.6116, 0.6053, 0.5089], ["O", 0.5152, 0.2663, 0.9476], ["O", 0.8047, 0.2146, 0.7318], ["O", 0.3521, 0.0486, 0.6792], ["O", 0.6359, 0.1631, 0.998], ["O", 0.7246, 0.5001, 0.5289], ["O", 0.9779, 0.1245, 0.5621], ["O", 0.5515, 0.03, 0.471], ["O", 0.5216, 0.3484, 0.8303], ["O", 0.0139, 0.9602, 0.908], ["O", 0.6686, 0.411, 0.6898], ["O", 0.9438, 0.3705, 0.5379], ["Ta", 0.43, 0.2486, 0.8832], ["O", 0.9944, 0.3331, 0.725], ["O", 0.4034, 0.5508, 0.8197], ["O", 0.0335, 0.5308, 0.47], ["O", 0.8735, 0.4638, 0.85], ["O", 0.6112, 0.2105, 0.8842], ["O", 0.2201, 0.5002, 0.5356], ["O", 0.3014, 0.654, 0.8963], ["O", 0.0928, 0.5605, 0.6951], ["O", 0.8675, 0.5769, 0.7252], ["O", 0.1463, 0.3193, 0.6012], ["O", 0.3931, 0.0373, 0.7645], ["O", 0.8712, 0.8887, 0.4477], ["O", 0.757, 0.7089, 0.857], ["Ta", 0.1686, 0.4279, 0.7279], ["O", 0.4972, 0.2495, 0.5195], ["Zr", 0.8063, 0.4038, 0.7293], ["O", 0.3646, 0.3572, 0.9931], ["O", 0.2777, 0.9489, 0.9507], ["O", 0.215, 0.3085, 0.7697], ["O", 0.76, 0.2384, 0.5467], ["O", 0.7606, 0.7897, 0.6242], ["Ta", 0.9823, 0.3324, 0.8864], ["Ta", 0.1361, 0.7035, 0.6627], ["Ta", 0.4454, 0.5584, 0.874], ["O", 0.0178, 0.7655, 0.6289], ["O", 0.2679, 0.8273, 0.7922], ["O", 0.8869, 0.3588, 0.4465], ["O", 0.089, 0.5287, 0.7727], ["O", 0.4461, 0.7917, 0.9651], ["O", 0.2951, 0.2941, 0.8383], ["O", 0.48, 0.8824, 0.8442], ["Ta", 0.4592, 0.1228, 0.7181], ["O", 0.3813, 0.8759, 0.448], ["O", 0.6494, 0.0008, 0.5581], ["O", 0.7413, 0.4003, 0.9623], ["O", 0.0801, 0.7201, 0.9599], ["Zr", 0.3672, 0.3735, 0.523], ["Zr", 0.6985, 0.2387, 0.9407], ["Zr", 0.3847, 0.3841, 0.7881], ["O", 0.879, 0.3193, 0.6206], ["O", 0.3174, 0.491, 0.7408], ["O", 0.4477, 0.1149, 0.8433]]}, "definitions": "The barrier for holes is the channel's valence edge less the insulator's, and that for electrons is the insulator's conduction edge less the channel's. By our own rule, the glass's valence edge passes over one filled level for every 20 anions, which in oxides usually puts it 0.2 to 0.7 eV under the highest, and with nitrogen can put it further. Its conduction edge passes over up to as many empty levels that are spread over fewer than ten atoms.", "run_times": ["r²SCAN and HSE06 on the channel's crystal in our DFT code (8 atoms): 40 s on 16 vCPUs (AMD EPYC).", "melt, quench and vibrations of the glass with PET-MAD, 6 runs (97 atoms): 1,960 to 2,048 s each on 4 vCPUs (AMD EPYC).", "r²SCAN relaxation of the glass in our DFT code, 6 runs (97 atoms): 258 to 1,275 s each on 16 vCPUs (AMD EPYC, Intel Xeon).", "levels of the glass in our DFT code, once with HSE06 and twice with dielectric-dependent PBE0, 6 runs (97 atoms): 197 to 772 s each on 16 vCPUs (AMD EPYC, Intel Xeon).", "melt and quench of the insulator on the channel with PET-MAD, 10 runs (218 atoms): 694 to 1,165 s each on 16 vCPUs (AMD EPYC, Intel Xeon).", "r²SCAN relaxation of the stack in our DFT code, 10 runs (218 atoms): 186 to 633 s each on 16 vCPUs (AMD EPYC, Intel Xeon)."]}